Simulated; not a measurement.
{"formula": "Cs3LaI6", "space_group": "P4_2/m", "property": "lattice thermal conductivity", "of": {"temperature_K": 300}, "method": {"name": "the phonons' Boltzmann equation with three-phonon, four-phonon and isotope scattering, and wave-like tunnelling between branches, on forces from r²SCAN+rVV10", "program": "The DFT code, phono3py 4.13 and FourPhonon 1.3, with our own scripts for the force constants", "known_error": "In our tests near 300 K, some in PBEsol, crystals that were too anharmonic for this method or had imaginary modes came out at 0.3 to 4 times the measured value."}, "notes": ["The crystal is taken as perfectly ordered, and any mixing of its elements on one kind of site, as in a solid solution, would usually lower the conductivity, and greatly if their masses differ widely.", "An element's sites are numbered in the order in which the structure lists them.", "Wavevectors q are in the reciprocal axes of the conventional cell.", "The values leave out spin–orbit coupling.", "The remaining notes are on the crystal's structure and ground state.", "The gap of a halide in r²SCAN+rVV10 is typically 25 to 35% too narrow, by our tests.", "With spin–orbit coupling a gap in r²SCAN+rVV10 is usually too narrow, so it needn't be nearer the real one than the gap without."], "caution": "Some of these results are doubtful; see the notes after them.", "values": {"conductivity_W_per_m_K": null}, "structure": {"cell": {"a": 10.542, "c": 8.645}, "sites": [["Cs", "2a", 0, 0, 0], ["Cs", "4j", 0.4062, 0.2314, 0], ["La", "2c", 0, 0.5, 0], ["I", "4j", 0.2891, 0.5748, 0], ["I", "8k", 0.0675, 0.2965, 0.2557]], "relaxed_in": "r²SCAN+rVV10", "starting_structure": "a calculated one from the Materials Project"}, "ground_state": {"method": "r²SCAN+rVV10", "program": "dft", "energy_above_hull_meV_per_atom": 0, "magnetic_order": "none"}, "notes_on_the_results": {"notes": ["The conductivity isn't settled, since at 300 K the calculated widths of its phonons are on average 19.3% of their frequencies, counting none as over 100%, and we trust this perturbation theory only up to 8%. Without four-phonon scattering, whose calculated rates are unsure once they are so high, the mean width would be 9.4%. The fitted force constants give no imaginary phonon.", "The solution itself came to 0.15 W/(m K), as a mean over directions. That and the figures below may be far off, and count as no values. In our tests, crystals that were too anharmonic mostly came out at 0.4 to 0.9 times their measured conductivities, but CuI at 4 times. The force constants were fitted to the forces in 70 randomly displaced supercells, with Born charges found by perturbation theory with r²SCAN.", "By direction, the solution came to 0.16 W/(m K) in the plane of a and b, and 0.13 along c.", "The heat capacity is 0.85 MJ/(m³ K). In displacements as large as classical thermal motion's, the cubic forces are 28% of the harmonic ones. The strongest bonds set that figure, which says little of a loosely held atom. Over all the modes, most of which carry little heat, the phonons' widths are on average 19.3% of their frequencies, and would be 9.4% without four-phonon scattering. Four-phonon collisions make 33% of the scattering of those that carry the heat.", "Half of the heat is carried by phonons below 17 cm⁻¹, and nine tenths below 102, in a spectrum that reaches 156 and whose widest gap runs from 78 to 94. Half is carried by free paths of over 1.4 nm, in modes that hold 0.83% of the heat capacity. Half is carried by phonons that are faster than 0.86 km/s, and half by those that live longer than 1.6 ps. These medians follow whichever modes still carry the heat, so more scattering can raise them.", "By frequency, in steps of 20 cm⁻¹ from zero, the shares of the heat are 51, 11, 16, 9, 2, 1, 2 and 7%. By branch, counted from the lowest at each wavevector, the first 6 carry 13, 28, 10, 0, 1 and 2%, and the other 54 together 46%.", "These are the 8 modes with the largest shares of the heat on this mesh of 343 wavevectors, each with its number of equivalent wavevectors, its frequency, speed and lifetime, and their joint share: branch 2 at q = (1/7, 0, 0), ×4, 5 cm⁻¹, 1.2 km/s, 40 ps, 9.8%; branch 3 at q = (1/7, 0, 0), ×4, 10 cm⁻¹, 2.2 km/s, 5.8 ps, 4.8%; branch 2 at q = (1/7, 1/7, 0), ×4, 8 cm⁻¹, 1.2 km/s, 20 ps, 4.6%; branch 2 at q = (1/7, 0, 1/7), ×8, 9 cm⁻¹, 1.1 km/s, 9.7 ps, 4.4%; branch 1 at q = (1/7, 0, 0), ×4, 5 cm⁻¹, 1.1 km/s, 19 ps, 3.7%; branch 3 at q = (0, 0, 1/7), ×2, 12 cm⁻¹, 1.9 km/s, 7.5 ps, 3.2%; branch 1 at q = (1/7, 0, 1/7), ×8, 8 cm⁻¹, 1.1 km/s, 7.1 ps, 2.8%; branch 2 at q = (2/7, 0, 0), ×4, 11 cm⁻¹, 1.1 km/s, 11 ps, 1.9%. The modes nearest Γ also stand for the longer waves that the mesh misses, so their shares, and those of the lowest frequencies, depend on the mesh. The four-phonon rates are sampled at random, so the lifetime and share of a mode that is scattered mostly that way can be far off.", "It would be 30% higher without four-phonon scattering, the same with one isotope of each element, and the same by relaxation times. Tunnelling between modes gives 67% of it, or 0.10 W/(m K), which is left out of the shares of the heat above. Our own correction for the longest sound waves, which phono3py's mesh samples poorly, gives 5% of the conductivity. In grains of 100 nm, whose walls scatter every phonon, it is 0.14 W/(m K), or 93% as much. That includes 0.10 W/(m K) of tunnelling, which was calculated again with the walls' scattering added to the modes' widths. Of the heat in those grains, tunnelling aside, half is carried below 24 cm⁻¹ and nine tenths below 135, and the lowest three branches carry 46%. With tunnelling, the conductivity within such a grain is 0.15 W/(m K) along a, 0.15 along b and 0.13 along c. Tunnelling isn't calculated again for the mean values without four-phonon scattering and with one isotope of each element, but is held at 0.10 W/(m K).", "By the fitted force constants, the lowest optical mode at Γ is 17 cm⁻¹, with 79% of its kinetic energy on I (54% on I1 and 24% on I2) and 21% on Cs (21% on Cs2); and the lowest mode of the waves that double the cell, at X, is 12 cm⁻¹, moving the atoms mostly along c, with 74% of its kinetic energy on I (41% on I1 and 33% on I2) and 17% on Cs (11% on Cs2). Under 40 cm⁻¹ the fit can be off by tens of cm⁻¹, and can hide a weak instability. A mode can be low because its atoms are heavy, so these shares needn't show which atom is held most loosely.", "At 300 K its phonons are strongly damped. Heat then also shifts their frequencies, which is left out, and can change the value by a third or more.", "A separate calculation of its harmonic spectrum, by frozen waves, found no imaginary mode at its own wavevectors.", "The remaining notes are on the crystal's structure and ground state.", "The ground state's band edges weren't searched for again with spin–orbit coupling, so its gap with that may be too wide."]}, "run_times": {"this_property": ["Drawing of randomly displaced supercells: 1 s on 4 vCPUs (Intel Xeon).", "r²SCAN+rVV10 single point, 74 runs: from 9 s (60 atoms, 1 k-point) to 63 s (100 atoms, 4 k-points) on 16 vCPUs (AMD EPYC), summing to 30 min.", "r²SCAN DFPT permittivity and Born charges with their ground state (20 atoms, 3×3×3 k-mesh, further k-points of its own for the field's response): 52 s on 16 vCPUs (AMD EPYC).", "phono3py and FourPhonon, phonon Boltzmann transport with three-phonon scattering and randomly sampled four-phonon processes, after a fit of force constants to given forces (20 atoms, 343 three-phonon q-points): 4.8 min on 16 vCPUs (Intel Xeon).", "Together these used 9.5 vCPU-hours."]}}